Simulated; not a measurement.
{"formula": "LaBi5O9", "space_group": "Cm", "property": "piezoelectric response", "method": {"name": "r²SCAN+rVV10, from the Berry phases and stresses of strained cells, the Born charges and the vibrations at Γ, at 0 K, with the response to a field in r²SCAN", "program": "dft", "known_error": "In our tests of r²SCAN on three crystals like wurtzite, d₃₃ was 2 to 20% from the measured one, and a soft crystal's coefficients, or those whose electrons' and atoms' parts largely cancel, can be much further off."}, "notes": ["The values leave out spin–orbit coupling.", "The remaining notes are on the crystal's structure and ground state.", "The gap in r²SCAN+rVV10 is typically 20 to 30% too narrow, by our tests."], "structure": {"cell": {"a": 18.381, "b": 3.945, "c": 6.868, "beta": 98.83}, "sites": [["La", "2a", 0, 0, 0], ["Bi", "2a", 0.1603, 0, 0.4191], ["Bi", "2a", 0.3268, 0, 0.0875], ["Bi", "2a", 0.494, 0, 0.5027], ["Bi", "2a", 0.6639, 0, 0.8799], ["Bi", "2a", 0.8231, 0, 0.6035], ["O", "2a", 0.0418, 0, 0.3732], ["O", "2a", 0.133, 0, 0.0575], ["O", "2a", 0.2248, 0, 0.7384], ["O", "2a", 0.3374, 0, 0.4284], ["O", "2a", 0.4417, 0, 0.1295], ["O", "2a", 0.5451, 0, 0.8274], ["O", "2a", 0.6304, 0, 0.541], ["O", "2a", 0.8439, 0, 0.9406], ["O", "2a", 0.9374, 0, 0.6509]], "relaxed_in": "r²SCAN+rVV10", "starting_structure": "a calculated one from the Alexandria database"}, "values": {"largest_longitudinal_e_C_per_m2": null, "largest_longitudinal_d_pC_per_N": null, "largest_shear_d_pC_per_N": null, "size_of_hydrostatic_d_pC_per_N": null, "largest_longitudinal_g_mV_m_per_N": null, "largest_thickness_coupling_k2_percent": null, "largest_shear_thickness_coupling_k2_percent": null, "largest_clamped_film_e31f_C_per_m2": null, "largest_harvesting_figure_GPa": null, "e_C_per_m2": null, "d_pC_per_N": null}, "ground_state": {"method": "r²SCAN+rVV10", "program": "dft", "energy_above_hull_meV_per_atom": 76, "magnetic_order": "none"}, "notes_on_the_results": {"notes": ["No reliable coefficients were found. A vibration at Γ is imaginary, at 116i cm⁻¹, so in r²SCAN+rVV10 the crystal would distort, unless zero-point motion or heat holds it. The response to a strain is given only at a minimum. That vibration's kinetic energy is 61% O and 38% Bi. Moving the atoms along the vibration at 116i cm⁻¹ would lower the space group to P1."]}, "run_times": {"this_property": ["r²SCAN+rVV10 finite-difference Γ-point phonons with their ground state (15 atoms, 80 k-points): 4.8 min on 16 vCPUs (AMD EPYC).", "r²SCAN DFPT permittivity and Born charges with their ground state (15 atoms, 80 k-points, further k-points of its own for the field's response): 37 s on 16 vCPUs (AMD EPYC).", "Together these used 87 vCPU-minutes."]}}